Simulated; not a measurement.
{"material": "amorphous SiO₂/largely crystalline HfO₂ with an oxide layer of 75% Mg and 25% B", "family": "dipole layers between amorphous silica and largely crystalline hafnia", "design": {"dopant": "Mg", "codopant": "B", "share": 25}, "added_cations_1e14_per_cm2": {"B": 1.81, "Mg": 5.44}, "method": "Learned potentials made this structure. NEP89 quenched the two films, and PET-MAD relaxed them, and then, with every mass set to 25 u, melted the middle of the stack at 5000 K, held it at 3200 K for 4.5 ps, cooled it to 1400 K in 9 ps and then to 100 K, and relaxed it. r²SCAN at 500 eV (PAW, Γ point, dipole correction) then relaxed it for up to 12 steps, towards 0.12 eV/Å. Atoms tagged 0 stayed where the potentials put them, and those tagged 2 moved as one body. The undoped stacks' and crystalline oxides' values were calculated beforehand in the DFT code, with the same PAW files. A threshold shift is the vacuum step of a blank, which is the same stack with a layer of HfO₂, less this stack's.", "check_against_measurements": "This method missed its check: for six elements, differences between mean shifts were 0.32 V off, where 0.25 was allowed and predicting no change gives 0.44. That supports a large change's direction, and not its size. The other quantities are unchecked.", "limits": "There is no silicon channel, gate metal or fixed charge, and the layer was put at the interface by hand. The potentials have no explicit long-range electrostatics. PET-MAD's energies favour large dipoles more than r²SCAN's do, so it probably exaggerates differences between layers. The slab's free faces can set its gap. The melt's height is fixed by an assumed volume for each oxide, which the added thickness mostly repeats.", "note": "This is one small glass. Its step scatters from glass to glass by 0.6 to 1.2 V, depending on the layer, so only the mean of many is a prediction. A state's shares are as the DFT code divides it among the atoms, and another division would give other shares.", "zero_of_the_shifts": "The blank only adds HfO₂ to HfO₂, which should shift nothing, yet its vacuum step lies 0.26 ± 0.05 V from that of the stack with no layer, for an unknown cause. So the zero of these shifts is unsure by about that much, and those from the blank were mostly more negative than the measured ones. This layer's mean shift is negative from the blank and positive from the stack with no layer, so the calculation doesn't show which way it moves a threshold.", "threshold_shift_of_all_cells_V": {"mean": -0.248, "standard_error": 0.075, "cells": 127, "mean_from_the_stack_with_no_layer": 0.017}, "r2SCAN": {"vacuum_step_hafnia_less_silica_eV": -1.387, "slab_gap_eV": 3.994, "highest_filled_state_shares": {"O": 0.95, "Si": 0.04, "Hf": 0.0, "Mg": 0.01, "B": 0.0}, "lowest_empty_state_shares": {"O": 0.4, "Si": 0.0, "Hf": 0.6, "Mg": 0.0, "B": 0.0}, "threshold_shift_V": 0.242, "largest_force_left_eV_per_angstrom": 0.582, "dopants": {"B": {"effective_coordination_number": 2.91, "oxygen_bond_angstrom": 1.379, "share_of_its_oxygens_on_Si": 0.0, "share_of_its_oxygens_on_Hf": 0.83}, "Mg": {"effective_coordination_number": 3.59, "oxygen_bond_angstrom": 1.982, "share_of_its_oxygens_on_Si": 0.5, "share_of_its_oxygens_on_Hf": 0.5}}, "Si_O_Si_bridges": 41, "oxygens_on_one_Si": 14, "O_O_bonds": 0}, "structure_from_the_learned_potentials": {"cell_angstrom": [10.5, 10.5, 28.0], "elements": "O O O O O O O O O Si O O Si Si O Si Si Si O O O O O O O Si O O O O O Si O O O O O O O O O O Si Si Si O Si O O O Si O O O Si Si O O Si Si Si O Si O Si Si O O Si O Si Si O Hf O O Hf Hf Hf O O Hf Hf O O O O Hf O O O O Hf Hf Hf Hf Hf O O O O Hf Hf O O O Hf O Hf O O O Hf Hf O O Hf O O Hf O Hf O O O Hf Hf O O O O O O Hf O O O O O O O O O O O Mg O O Mg B Mg Mg B O O Mg O O Mg O O", "tags": "01101110110101000101001000100111001000011100110111111101000100000100111121112212122111121122111111222112222212221121222222121221111122122212111111111111111111111", "positions_angstrom": [[2.528, 2.356, 7.711], [2.704, 8.407, 10.636], [0.167, 7.63, 14.846], [9.384, 2.866, 5.438], [2.833, 2.15, 12.196], [1.045, 3.927, 11.559], [2.591, 9.244, 15.042], [5.701, 1.542, 8.096], [1.261, 1.983, 9.95], [1.5, 7.68, 9.877], [9.777, 0.232, 5.708], [1.244, 6.213, 10.567], [1.121, 2.605, 8.485], [10.116, 1.012, 13.725], [4.651, 5.591, 5.168], [5.046, 5.304, 8.322], [5.757, 1.38, 6.483], [9.064, 9.018, 9.605], [10.267, 6.33, 7.524], [9.471, 2.21, 14.571], [6.161, 8.542, 7.826], [0.676, 4.146, 8.328], [4.468, 7.733, 12.539], [8.3, 8.687, 6.156], [2.06, 7.514, 8.309], [2.782, 2.344, 6.092], [3.902, 10.264, 11.964], [6.246, 7.569, 5.383], [6.214, 5.723, 7.291], [7.22, 8.123, 18.276], [0.022, 8.335, 9.996], [0.12, 5.199, 11.15], [2.756, 3.814, 5.404], [6.211, 10.37, 6.009], [7.252, 2.425, 10.171], [10.495, 1.789, 7.643], [9.468, 9.701, 8.162], [2.093, 6.323, 5.999], [4.251, 1.66, 5.87], [5.4, 8.88, 10.349], [8.541, 10.124, 10.563], [7.839, 7.833, 9.576], [6.706, 8.83, 6.329], [8.045, 3.649, 6.024], [4.127, 8.762, 11.393], [4.723, 1.806, 10.503], [3.29, 5.213, 5.987], [9.197, 6.387, 16.774], [0.324, 1.416, 12.285], [5.261, 6.554, 9.367], [4.237, 1.336, 11.976], [5.482, 3.996, 9.196], [8.975, 8.938, 16.403], [9.931, 5.601, 12.549], [1.117, 7.121, 7.038], [2.231, 0.3, 15.431], [1.428, 1.684, 5.443], [7.371, 4.934, 5.196], [9.78, 4.975, 8.29], [1.392, 2.349, 11.525], [6.162, 5.963, 5.685], [6.855, 2.518, 6.048], [9.676, 9.382, 6.591], [8.59, 4.231, 7.464], [10.389, 1.69, 6.012], [6.204, 7.936, 9.315], [3.717, 4.89, 7.517], [0.492, 8.458, 6.346], [1.739, 7.918, 15.396], [9.411, 5.034, 9.938], [5.81, 2.39, 9.471], [9.15, 7.527, 15.576], [3.509, 9.181, 22.832], [3.483, 4.394, 17.539], [0.038, 2.905, 18.781], [2.429, 6.658, 14.656], [1.76, 2.78, 22.402], [1.761, 8.029, 22.399], [0.054, 4.39, 17.139], [7.012, 6.74, 22.768], [3.458, 2.871, 18.974], [3.51, 5.365, 21.301], [5.261, 8.028, 22.4], [3.343, 8.223, 18.993], [8.638, 3.7, 17.333], [6.825, 3.417, 14.746], [5.047, 3.215, 16.925], [0.014, 0.115, 21.301], [1.41, 8.213, 16.977], [5.616, 0.868, 17.076], [0.008, 3.931, 22.825], [5.259, 9.495, 21.012], [1.711, 1.825, 18.62], [5.27, 1.868, 18.721], [5.34, 7.065, 18.668], [10.467, 9.769, 17.584], [5.482, 1.682, 15.173], [7.03, 5.735, 19.117], [0.011, 6.741, 22.768], [3.512, 1.491, 22.774], [1.761, 4.244, 21.01], [8.764, 3.903, 13.854], [7.042, 9.955, 17.247], [8.763, 9.499, 21.008], [1.763, 1.518, 20.82], [8.764, 6.77, 20.814], [8.76, 2.778, 22.394], [0.011, 9.182, 22.826], [8.632, 2.12, 18.728], [7.008, 3.929, 22.821], [5.257, 1.516, 20.814], [7.012, 1.489, 22.765], [8.739, 6.88, 18.732], [1.657, 6.977, 18.693], [5.26, 6.767, 20.816], [4.89, 4.712, 14.105], [5.259, 2.779, 22.395], [8.76, 4.248, 21.007], [8.766, 1.519, 20.812], [0.01, 5.364, 21.3], [1.763, 6.766, 20.816], [7.011, 0.113, 21.299], [0.216, 0.371, 19.202], [3.511, 3.932, 22.827], [1.648, 0.411, 17.015], [7.01, 5.364, 21.299], [3.511, 0.114, 21.305], [1.82, 5.674, 17.189], [6.953, 0.403, 19.157], [5.051, 9.019, 17.789], [3.465, 5.658, 19.178], [3.66, 0.142, 19.041], [1.763, 9.493, 21.008], [8.762, 8.031, 22.396], [8.817, 0.621, 17.398], [3.51, 6.739, 22.771], [0.011, 1.49, 22.771], [5.258, 4.246, 21.005], [1.806, 3.199, 17.046], [7.011, 9.18, 22.825], [6.842, 3.019, 18.976], [10.481, 5.616, 19.057], [8.954, 0.038, 13.24], [3.504, 1.223, 15.23], [10.303, 4.638, 15.119], [4.165, 6.411, 13.772], [6.986, 4.756, 12.849], [8.014, 7.509, 14.489], [6.712, 4.368, 17.445], [6.133, 4.33, 13.849], [0.72, 5.863, 13.984], [7.63, 4.136, 11.043], [3.972, 9.375, 18.559], [6.652, 10.426, 15.196], [5.297, 1.657, 13.149], [8.531, 1.283, 11.371], [5.119, 5.81, 17.2], [8.866, 3.09, 12.11], [7.665, 9.351, 13.927], [10.335, 8.213, 18.877], [0.837, 0.449, 14.632]]}, "structure_after_r2SCAN": {"cell_angstrom": [10.5, 10.5, 28.0], "elements": "O O O O O O O O O Si O O Si Si O Si Si Si O O O O O O O Si O O O O O Si O O O O O O O O O O Si Si Si O Si O O O Si O O O Si Si O O Si Si Si O Si O Si Si O O Si O Si Si O Hf O O Hf Hf Hf O O Hf Hf O O O O Hf O O O O Hf Hf Hf Hf Hf O O O O Hf Hf O O O Hf O Hf O O O Hf Hf O O Hf O O Hf O Hf O O O Hf Hf O O O O O O Hf O O O O O O O O O O O Mg O O Mg B Mg Mg B O O Mg O O Mg O O", "tags": "01101110110101000101001000100111001000011100110111111101000100000100111121112212122111121122111111222112222212221121222222121221111122122212111111111111111111111", "positions_angstrom": [[2.528, 2.356, 7.711], [2.78, 8.164, 10.761], [-0.151, 8.271, 14.568], [9.384, 2.866, 5.438], [2.609, 2.236, 12.141], [0.803, 3.984, 11.566], [2.329, 9.916, 14.731], [5.701, 1.542, 8.096], [1.11, 2.0, 9.968], [1.529, 7.652, 9.885], [9.777, 0.232, 5.708], [1.141, 6.175, 10.45], [1.121, 2.605, 8.485], [9.704, 1.362, 13.756], [4.651, 5.591, 5.168], [5.046, 5.304, 8.322], [5.757, 1.38, 6.483], [9.12, 9.092, 9.646], [10.267, 6.33, 7.524], [9.31, 2.727, 14.468], [6.161, 8.542, 7.826], [0.676, 4.146, 8.328], [4.682, 8.285, 12.789], [8.3, 8.687, 6.156], [2.06, 7.514, 8.309], [2.782, 2.344, 6.092], [3.614, 10.383, 11.616], [6.246, 7.569, 5.383], [6.214, 5.723, 7.291], [6.784, 8.994, 18.034], [0.102, 8.422, 10.024], [-0.036, 5.264, 11.074], [2.756, 3.814, 5.404], [6.211, 10.37, 6.009], [6.996, 2.36, 10.287], [10.495, 1.789, 7.643], [9.468, 9.701, 8.162], [2.093, 6.323, 5.999], [4.251, 1.66, 5.87], [5.387, 8.908, 10.342], [8.679, 10.234, 10.618], [7.856, 7.941, 9.629], [6.706, 8.83, 6.329], [8.045, 3.649, 6.024], [4.127, 8.863, 11.409], [4.331, 1.995, 10.236], [3.29, 5.213, 5.987], [8.869, 7.124, 16.554], [0.111, 1.525, 12.389], [5.305, 6.558, 9.372], [3.948, 1.442, 11.699], [5.558, 4.035, 9.192], [8.604, 9.618, 16.14], [9.768, 5.866, 12.384], [1.117, 7.121, 7.038], [1.91, 0.91, 15.267], [1.428, 1.684, 5.443], [7.371, 4.934, 5.196], [9.78, 4.975, 8.29], [1.146, 2.42, 11.532], [6.162, 5.963, 5.685], [6.855, 2.518, 6.048], [9.676, 9.382, 6.591], [8.59, 4.231, 7.464], [10.389, 1.69, 6.012], [6.226, 7.961, 9.328], [3.717, 4.89, 7.517], [0.492, 8.458, 6.346], [1.415, 8.615, 15.117], [9.294, 5.078, 9.866], [5.658, 2.398, 9.44], [8.829, 8.218, 15.311], [3.118, 10.074, 22.527], [3.068, 5.262, 17.315], [-0.339, 3.756, 18.519], [2.16, 7.326, 14.484], [1.368, 3.674, 22.097], [1.369, 8.922, 22.094], [-0.345, 5.195, 16.945], [6.62, 7.633, 22.463], [3.063, 3.745, 18.755], [3.118, 6.258, 20.996], [4.869, 8.922, 22.095], [2.948, 9.138, 18.686], [8.245, 4.438, 17.025], [6.503, 3.707, 14.346], [4.765, 4.301, 16.959], [-0.378, 1.009, 20.996], [1.057, 9.036, 16.656], [5.473, 1.895, 16.726], [-0.384, 4.824, 22.52], [4.867, 10.389, 20.707], [1.36, 2.675, 18.352], [4.936, 2.8, 18.429], [4.87, 7.962, 18.297], [10.113, 10.651, 17.166], [5.18, 2.087, 14.702], [6.58, 6.619, 18.751], [-0.381, 7.635, 22.463], [3.12, 2.384, 22.469], [1.369, 5.138, 20.705], [8.546, 4.334, 13.639], [6.686, 10.753, 16.974], [8.371, 10.393, 20.703], [1.371, 2.411, 20.515], [8.372, 7.664, 20.509], [8.368, 3.672, 22.09], [-0.38, 10.076, 22.521], [8.276, 2.88, 18.42], [6.616, 4.822, 22.516], [4.865, 2.41, 20.509], [6.62, 2.383, 22.46], [8.364, 7.811, 18.44], [1.232, 7.879, 18.403], [4.868, 7.661, 20.512], [4.721, 5.275, 13.866], [4.867, 3.672, 22.09], [8.368, 5.141, 20.702], [8.374, 2.413, 20.507], [-0.382, 6.258, 20.995], [1.371, 7.66, 20.512], [6.619, 1.006, 20.994], [-0.21, 1.243, 18.848], [3.119, 4.825, 22.523], [1.478, 1.18, 16.851], [6.618, 6.258, 20.995], [3.119, 1.007, 21.0], [1.36, 6.527, 16.967], [6.601, 1.247, 18.861], [4.647, 9.97, 17.474], [3.15, 6.568, 18.878], [3.329, 1.062, 18.775], [1.372, 10.386, 20.703], [8.37, 8.925, 22.091], [8.443, 1.398, 17.03], [3.118, 7.633, 22.467], [-0.381, 2.383, 22.467], [4.866, 5.139, 20.7], [1.456, 4.032, 16.788], [6.619, 10.074, 22.52], [6.562, 3.838, 18.846], [10.06, 6.51, 18.823], [8.44, 0.518, 13.269], [3.14, 1.86, 14.927], [9.927, 5.275, 14.925], [4.148, 7.08, 14.186], [6.798, 5.163, 12.552], [7.682, 8.037, 14.252], [6.439, 5.206, 17.351], [5.907, 4.778, 13.536], [0.446, 6.461, 13.828], [7.35, 4.233, 10.842], [3.587, 10.298, 18.274], [6.125, 10.839, 14.961], [5.13, 1.732, 12.752], [8.356, 1.426, 11.361], [4.503, 6.952, 16.659], [8.684, 3.354, 11.973], [6.973, 9.717, 13.578], [9.957, 9.109, 18.533], [0.281, 0.743, 14.852]]}, "run_times": ["melt and quench of 2 cells with the learned potential PET-MAD, 64 runs (161 atoms): 2,740 to 5,607 s each on 4 vCPUs (AMD EPYC, Intel Xeon).", "r²SCAN relaxation, 128 runs (161 atoms): 110 to 922 s each on 16 vCPUs (AMD EPYC, Intel Xeon).", "HSE06 single point, 4 runs (161 atoms): 529 to 701 s each on 16 vCPUs (AMD EPYC, Intel Xeon)."]}